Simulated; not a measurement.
{"formula": "Cs3Ag2PbCl9", "space_group": "P-3m1", "property": "Bader charges", "method": {"name": "r²SCAN+rVV10, with Bader's analysis of the density", "program": "our DFT code", "known_error": "In our tests on over 100 crystals, our DFT code's and VASP's mean charges of an element differed by 0.01 e in the median, and by about 0.3 e at most, in perchlorates, where our DFT code's match a calculation with all the electrons."}, "notes": ["A Bader charge is not an oxidation state: in a salt it's usually smaller, and in an alloy it also counts how the atoms share the space.", "Our own script averages the atoms' charges, and gives any maximum of the density on a bond between two like atoms of a non-metal or metalloid to those atoms.", "Electrons between the atoms, as in an electride, count as an atom's unless the density has a maximum there.", "The values leave out spin–orbit coupling.", "The remaining notes are on the crystal's structure and ground state.", "Without a U, r²SCAN+rVV10 can turn an insulating oxide or halide with moments into a metal.", "r²SCAN+rVV10 can give a metal moments that are too large, or that the real one lacks, and can choose the wrong order."], "caution": "The crystal's structure or ground state is in some doubt; see the notes after the results.", "values": {"mean_charges_e": {"Cs": 0.88, "Ag": 0.79, "Pb": 1.43, "Cl": -0.63}, "mean_basin_volumes_Å3": {"Cs": 37.1, "Ag": 16.4, "Pb": 19.8, "Cl": 29.8}}, "structure": {"cell": {"a": 7.405, "c": 9.106}, "sites": [["Cs", "1a", 0, 0, 0], ["Cs", "2d", "1/3", "2/3", 0.3209], ["Ag", "2d", "1/3", "2/3", 0.8436], ["Pb", "1b", 0, 0, 0.5], ["Cl", "3e", 0.5, 0, 0], ["Cl", "6i", 0.1717, 0.8283, 0.6702]], "relaxed_in": "r²SCAN+rVV10", "starting_structure": "a calculated one from the Alexandria database"}, "ground_state": {"method": "r²SCAN+rVV10", "program": "our DFT code", "energy_above_hull_meV_per_atom": 13, "magnetic_order": "antiferromagnetic", "kind_of_order_is_decided_in_this_method": false}, "notes_on_the_results": {"notes": ["The remaining notes are on the crystal's structure and ground state.", "The magnetic order is undecided, since the lowest states are too close to rank with confidence.", "The ground state's Fermi level lies about 0.9 eV below a gap of about 2.6 eV, with 4 holes between them for every 30 atoms."]}, "run_times": {"this_property": ["Our DFT code, r²SCAN+rVV10 single point with Bader charges (30 atoms, 144 k-points, spin-polarised): 95 s on 16 vCPUs (Intel Xeon)."]}}